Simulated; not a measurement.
{"formula": "BaNb2O6", "space_group": "C2/m", "property": "lattice thermal conductivity", "of": {"temperature_K": 300}, "method": {"name": "the phonons' Boltzmann equation with three-phonon, four-phonon and isotope scattering, and wave-like tunnelling between branches, on forces from r²SCAN", "program": "The DFT code, phono3py 4.13 and FourPhonon 1.3, with our own scripts for the force constants", "known_error": "In our test of r²SCAN near 300 K on 44 crystals that are bonded in three dimensions, it lay typically 13% above single crystals' measured values and 50% above polycrystals', and one in ten was off by a factor of 2."}, "notes": ["The crystal is taken as perfectly ordered, and any mixing of its elements on one kind of site, as in a solid solution, would usually lower the conductivity, and greatly if their masses differ widely.", "The conductivity is a mean over directions, for the perfect lattice as it is at 0 K, whether or not that survives to this temperature.", "The force constants were fitted to the forces in 158 randomly displaced supercells, with Born charges found by perturbation theory with r²SCAN.", "The strongest bonds set the cubic forces' share, which says little of a loosely held atom.", "The carriers' medians are weighted by the heat that each mode carries, and that of the free path needn't be the product of the other two. These medians follow whichever modes still carry the heat, so more scattering can raise them.", "The carriers' speed along a direction is only its part that way, and the figures that name no direction are of the mean.", "Branches are counted from the lowest at each wavevector.", "The phonons' mesh has 1,050 wavevectors, and a listed mode's share of the heat is that of all its equivalent wavevectors together. The modes nearest Γ also stand for the longer waves that the mesh misses, so their shares, and those of the lowest frequencies, depend on the mesh.", "Tunnelling between branches is in the conductivity, and is left out of the shares of the heat and of the medians.", "Wavevectors q are in the reciprocal axes of the conventional cell.", "The remaining notes are on the crystal's structure and ground state.", "In a wide-gap oxide of Ti, V, Nb, Ta, Mo or W, the gap in r²SCAN is typically 0 to 15% below the measured edge of absorption, by our tests."], "values": {"conductivity_W_per_m_K": 3.7, "conductivity_by_axis_W_per_m_K": {"a": 3.1, "b": 5.1, "c": 2.2}, "principal_conductivities_W_per_m_K": [2.1, 3.8, 5.1], "isotopically_pure_conductivity_W_per_m_K": 3.7, "conductivity_in_100_nm_grains_W_per_m_K": 2.7, "conductivity_by_axis_within_one_100_nm_grain_W_per_m_K": {"a": 2.1, "b": 4.1, "c": 1.6}, "frequency_below_which_heat_is_carried_in_100_nm_grains_cm-1": {"50%": 97, "90%": 515}, "percent_of_heat_by_the_lowest_three_branches_in_100_nm_grains": 48, "lattice_thermal_diffusivity_mm2_per_s": 1.8, "isochoric_heat_capacity_MJ_per_m3_K": 2.03, "heat_carriers": {"median_free_path_nm": 8.4, "median_speed_km_per_s": 2.6, "median_lifetime_ps": 3.8, "percent_of_heat_capacity_that_carries_half_the_heat": 2.1}, "heat_carriers_along_the_best_direction": {"median_speed_km_per_s": 2.3, "median_lifetime_ps": 2.2, "percent_of_heat_capacity_that_carries_half_the_heat": 3.5}, "heat_carriers_along_the_worst_direction": {"median_speed_km_per_s": 1.6, "median_lifetime_ps": 9.9, "percent_of_heat_capacity_that_carries_half_the_heat": 0.34}, "frequency_below_which_heat_is_carried_cm-1": {"50%": 59, "90%": 416}, "percent_of_heat_by_frequency_cm-1": {"0 to 100": 64, "100 to 200": 16, "200 to 300": 5, "300 to 400": 5, "400 to 500": 2, "500 to 600": 3, "over 600": 5}, "percent_of_heat_by_branch": {"1": 23, "2": 24, "3": 14, "4": 6, "5": 4, "6": 3, "7 to 27": 25}, "modes_that_carry_the_most_heat": [{"branch": 2, "at": "q = (0, 1/15, 0)", "equivalent_wavevectors": 2, "frequency_cm-1": 20, "speed_km_per_s": 3.4, "lifetime_ps": 100, "percent_of_heat": 3.1}, {"branch": 2, "at": "q = (1/5, 0, 0)", "equivalent_wavevectors": 2, "frequency_cm-1": 23, "speed_km_per_s": 3.1, "lifetime_ps": 89, "percent_of_heat": 2.9}, {"branch": 2, "at": "q = (1/5, 0, −1/7)", "equivalent_wavevectors": 2, "frequency_cm-1": 23, "speed_km_per_s": 4.1, "lifetime_ps": 44, "percent_of_heat": 2.4}, {"branch": 1, "at": "q = (0, 0, 1/7)", "equivalent_wavevectors": 2, "frequency_cm-1": 19, "speed_km_per_s": 3.0, "lifetime_ps": 90, "percent_of_heat": 2.4}, {"branch": 1, "at": "q = (1/5, 0, −1/7)", "equivalent_wavevectors": 2, "frequency_cm-1": 18, "speed_km_per_s": 2.3, "lifetime_ps": 130, "percent_of_heat": 2.3}, {"branch": 1, "at": "q = (0, 1/15, 0)", "equivalent_wavevectors": 2, "frequency_cm-1": 13, "speed_km_per_s": 2.3, "lifetime_ps": 160, "percent_of_heat": 2.2}, {"branch": 3, "at": "q = (0, 1/15, 0)", "equivalent_wavevectors": 2, "frequency_cm-1": 36, "speed_km_per_s": 5.9, "lifetime_ps": 24, "percent_of_heat": 2.1}, {"branch": 1, "at": "q = (1/5, 1/15, −1/7)", "equivalent_wavevectors": 4, "frequency_cm-1": 25, "speed_km_per_s": 2.6, "lifetime_ps": 51, "percent_of_heat": 1.9}], "heat_capacity_weighted_anharmonic_linewidth_percent_of_frequency": 3.7, "cubic_forces_at_classical_thermal_displacements_percent_of_harmonic": 15, "four_phonon_percent_of_heat_carrying_phonons_scattering": 10, "tunnelling_percent_of_conductivity": 8}, "structure": {"cell": {"a": 9.911, "b": 3.91, "c": 7.852, "beta": 111.84}, "sites": [["Ba", "2a", 0, 0, 0], ["Nb", "4i", 0.1745, 0, 0.6141], ["O", "4i", 0.0081, 0, 0.6655], ["O", "4i", 0.3022, 0, 0.4371], ["O", "4i", 0.3103, 0, 0.8448]], "relaxed_in": "r²SCAN", "starting_structure": "a calculated one from the Alexandria database"}, "ground_state": {"method": "r²SCAN", "program": "dft", "energy_above_hull_meV_per_atom": 37, "magnetic_order": "none"}, "notes_on_the_results": {"notes": ["The direction of the lowest principal value lies 16° from c.", "The conductivity would be 12% higher without four-phonon scattering, and 1% higher in the relaxation-time approximation.", "Our own correction for the longest sound waves, which phono3py's mesh samples poorly, gives 12% of the conductivity.", "The grains' walls are taken to scatter every phonon. The conductivity in grains includes 0.29 W/(m K) of tunnelling, which was calculated again with the walls' scattering added to the modes' widths. The values by axis within one grain include tunnelling.", "Tunnelling isn't calculated again for the mean values without four-phonon scattering and with one isotope of each element, but is held at 0.29 W/(m K).", "By the fitted force constants, the lowest optical mode at Γ is 85 cm⁻¹, moving the atoms mostly along b, with 62% of its kinetic energy on Ba and 31% on Nb; and the lowest mode of the waves that double the cell, at q = (1/2, 1/2, 0), is 21 cm⁻¹, moving the atoms mostly along a, with 83% of its kinetic energy on Ba and 13% on O. Under 40 cm⁻¹ the fit can be off by tens of cm⁻¹, and can hide a weak instability. A mode can be low because its atoms are heavy, so these shares needn't show which atom is held most loosely.", "A separate calculation of its harmonic spectrum, by frozen waves, found no imaginary mode at its own wavevectors.", "The remaining notes are on the crystal's structure and ground state.", "The crystal lies 37 meV per atom above another structure of this formula, a measured one (COD 1534920) in space group P2_1/c."]}, "run_times": {"this_property": ["Drawing of randomly displaced supercells: 2 s on 4 vCPUs (AMD EPYC).", "r²SCAN single point, 160 runs: from 6 s (27 atoms, 2×2×2 k-mesh) to 35 s (36 atoms, 12 k-points) on 4 vCPUs (Intel Xeon), summing to 52 min.", "r²SCAN single point, 2 runs (45 atoms, 12 k-points): 16 to 35 s each on 16 vCPUs (Intel Xeon).", "r²SCAN DFPT permittivity and Born charges with their ground state (9 atoms, 72 k-points, further k-points of its own for the field's response): 7 s on 16 vCPUs (AMD EPYC).", "phono3py and FourPhonon, phonon Boltzmann transport with three-phonon scattering and randomly sampled four-phonon processes, after a fit of force constants to given forces (9 atoms, 1,050 three-phonon q-points): 8.0 min on 16 vCPUs (AMD EPYC).", "Together these used 5.9 vCPU-hours."]}}